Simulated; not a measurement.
{"formula": "Ta2Ni3S8", "space_group": "Pbam", "property": "point defect", "of": {"defect": "P on S's site", "site": ["S", "4g", 0.015, 0.8455, 0]}, "method": {"name": "HSE06 supercell at one k-point, with the atoms held where r²SCAN left them after a search in PBEsol, and corrected for its size", "program": "VASP 6.6.1, with our DFT code for the band gap and the permittivities, and pydefect 0.10.1 for the correction"}, "notes": ["VASP then ran HSE06 on four of the defect's structures and on the perfect cell, with the atoms held. Those are the states that were stable in r²SCAN or might become so, and the hybrid hasn't tested any other charge. The valence-band top is the perfect cell's highest level, moved by r²SCAN's step from its k-point to the true top, and the gap of 1.1 eV is HSE06's by our DFT code. These values leave out spin–orbit coupling, which hardly changes the ground state's gap.", "Only the nearest neighbours are listed, so longer bonds may be left out."], "structure": {"cell": {"a": 10.36, "b": 14.264, "c": 3.327}, "sites": [["Ni", "2a", 0, 0, 0], ["Ni", "4g", 0.1484, 0.2681, 0], ["Ta", "4h", 0.1888, 0.8742, 0.5], ["S", "4g", 0.015, 0.8455, 0], ["S", "4g", 0.2122, -0.0002, 0], ["S", "4h", 0.0788, 0.3604, 0.5], ["S", "4h", 0.2321, 0.7086, 0.5]], "relaxed_in": "r²SCAN", "starting_structure": "a measured one from the Crystallography Open Database"}, "values": {"host_band_gap_eV": 1.09, "stable_charges": [0, -1], "transition_levels": [{"charges": "0/-1", "above_valence_band_eV": 0.36, "below_conduction_band_eV": 0.73}]}, "ground_state": {"method": "r²SCAN", "program": "our DFT code", "energy_above_hull_meV_per_atom": 0, "magnetic_order": "none"}, "notes_on_the_results": {"notes": ["Charges from +1 to −1 were calculated, in a supercell of 78 atoms whose images lie 10.0 Å apart. There, at one mean-value k-point, away from Γ, VASP relaxed ten defect structures with PBEsol, and then, with r²SCAN, the best at each charge that the defect held. A relaxation stops, often at its first step in the second functional, once it is predicted to gain under 4 meV more in the first or 8 meV in the second, and that gain is counted. One that runs out of steps may have up to 50 meV left. The size correction (after Kumagai and Oba) uses a static permittivity of 12.1 to 17.7 by axis. Of three sites it is on the one that is lowest at a charge of −1, by 0.14 and 0.22 eV in PBEsol. Its other charges were started only there, and on another site its levels may differ. Of the four sites that S has, only three were calculated.", "As the Fermi level rises through the gap, the defect's charge goes from 0 to −1. (0/−1) lies 0.36 eV above the valence-band top and 0.73 eV below the conduction-band bottom. No positive state was found to be stable in the gap (though the crossing (+1/0) lies only 0.02 eV inside the valence band).", "Counting from the valence-band top, the study from r²SCAN's energies, in the same gap, has (0/−1) at 0.67 eV.", "At a charge of −1, it has 2 Ni at 2.23 to 2.29 Å and 2 Ta at 2.49 Å, where S had 2 Ni at 2.21 to 2.34 Å and 2 Ta at 2.49 Å. At a charge of 0, with one unpaired electron and 48% of the atoms' spin on one Ni, it has 2 Ni at 2.21 to 2.25 Å and 2 Ta at 2.54 Å, where S had 2 Ni at 2.21 to 2.34 Å and 2 Ta at 2.49 Å.", "The remaining notes are on the crystal's structure and ground state.", "At its size, the gap in r²SCAN is typically 20 to 40% too narrow, by our tests, and can be under half the real one."], "on_the_method": {"known_error": "Only two deep acceptors' levels were checked, which were 0.06 and 0.13 eV deeper than measured."}}, "run_times": {"this_property": ["Our DFT code, HSE06 single point with band energies (26 atoms, 32 k-points, bands at 6 k-points): 5.5 min on 32 vCPUs (AMD EPYC).", "Our DFT code, HSE06 single point (26 atoms, 32 k-points): 3.2 min on 32 vCPUs (AMD EPYC).", "Our DFT code, r²SCAN single point with band energies (26 atoms, 40 k-points, bands at 4 k-points): 34 s on 4 vCPUs (AMD EPYC).", "Our DFT code, r²SCAN DFPT Γ-point phonons, permittivity and Born charges with their ground state (26 atoms, 60 k-points, 144-point k-mesh for the density and further k-points of its own for the field's response): 17 s on one H100 GPU.", "pydefect, finite-size charge corrections, 18 runs: 2 to 5 s each on 4 vCPUs (AMD EPYC), summing to 56 s.", "Its runs, timed or not, include those on the perfect crystal, and the semilocal search for the defect's structures."]}}